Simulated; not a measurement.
{"formula": "Tl2UI4F2", "space_group": "C2/m", "property": "band gap", "method": {"name": "HSE06, without phonons or spin–orbit coupling", "program": "dft", "known_error": "We have no test on such magnets, and in our tests on four magnetic dioxides of actinides HSE06 missed the measured gap by 0.3 eV on average."}, "notes": ["The least direct gap is taken within one spin.", "Spin–orbit coupling, which is left out, may narrow this gap.", "In our tests on 202 insulators with thallium, it took 0.15 eV off the gap in the median, and up to 1.0.", "Coordinates of k are in the reciprocal axes of the conventional cell.", "The remaining notes are on the crystal's structure and ground state.", "The ground state's moments on uranium are the spins alone, without the orbital moments that spin–orbit coupling brings. The real moments on uranium, and their order, may be quite different, or they may vanish.", "r²SCAN+U can choose the wrong magnetic order, or give one to a crystal that really has none."], "caution": "The crystal's structure or ground state is in some doubt; see the notes after the results.", "values": {"band_gap_eV": 3.16, "gap_type": "indirect", "valence_top_at": "zone-boundary point k = (0, 0, 0.5)", "conduction_bottom_at": "zone-boundary point k = (1, 0, 0)", "least_direct_gap_eV": 3.34, "least_direct_gap_at": "zone-boundary point k = (0, 0, 0.5)", "band_gap_with_spin_orbit_eV": null, "sizes_of_the_largest_moments_within_atomic_spheres_μB": {"U": 1.56}}, "structure": {"cell": {"a": 12.453, "b": 8.569, "c": 6.087, "beta": 90.43}, "sites": [["Tl", "4i", 0.3534, 0, 0.2328], ["U", "2a", 0, 0, 0], ["I", "8j", 0.1258, 0.2591, 0.248], ["F", "4i", 0.1192, 0, 0.7733]], "relaxed_in": "r²SCAN+U (U = 1 eV on uranium)", "starting_structure": "a calculated one from the Alexandria database"}, "ground_state": {"method": "r²SCAN+U", "program": "dft", "energy_above_hull_meV_per_atom": 62, "band_gap_eV": 2.09, "band_gap_with_spin_orbit_eV": 1.93, "magnetic_order": "ferromagnetic", "kind_of_order_is_decided_in_this_method": false}, "notes_on_the_results": {"notes": ["Both edges belong to the majority spin.", "HSE06 with spin–orbit coupling isn't set up here for magnets. The change that the coupling makes in r²SCAN+U would leave a gap of 3.00 eV, but what it does to this partly filled shell there needn't hold in HSE06.", "The remaining notes are on the crystal's structure and ground state.", "The magnetic order is undecided, since the lowest states are too close to rank with confidence.", "The gap depends on the order: in r²SCAN+U and on the same k-points, another state, with opposed spins and no net moment, has a gap that is 0.06 eV wider."]}, "run_times": {"this_property": ["HSE06 single point with band energies, 2 runs (9 atoms, 36 k-points, bands at 5 k-points, spin-polarised): 5.8 to 7.8 min each on 16 vCPUs (Intel Xeon).", "PBEsol+U single point, 2 runs (9 atoms, 8 k-points, spin-polarised): 20 to 98 s each on 4 vCPUs (Intel Xeon).", "PBEsol+U search for the lowest filling of the orbitals (9 atoms, 8 k-points, spin-polarised, light settings): 7.4 min on 4 vCPUs (Intel Xeon).", "Together these used 4.2 vCPU-hours."]}}